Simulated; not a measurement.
{"material": "amorphous Hf₀.₆Nb₀.₄O₂.₂ on monolayer MoS₂", "family": "amorphous insulators on monolayer channels", "design": {"channel": "MoS2", "host": "Hf", "guest": "Nb", "share": 0.4, "nitrogen": 0}, "what": "one periodic stack of amorphous Hf₀.₆Nb₀.₄O₂.₂ and monolayer MoS₂, with two interfaces", "formula": "Hf21Mo12Nb14H8O81S24", "method": "A stack is periodic, with one perfect trigonal prismatic sheet of 12 formula units between the two faces of a film of the insulator. The film was melted and quenched alone by the learned potential PET-MAD, with every mass set to 25 u, and four hydrogens on each face, which extra anions balance (two H₂O in an oxide). Restraints kept it within 21 Å, the anions apart, and each hydrogen on an anion near its face. That potential, with D3's dispersion, laid the sheet on the film and set the stack's height. Then r²SCAN+rVV10 relaxed its atoms for up to about eight steps at Γ, and r²SCAN at one other k-point lined up the sheet and the film's middle by the potentials at their atoms. The insulator's edges are medians over 6 cells of the glass alone, which PET-MAD quenched and r²SCAN relaxed. They are from PBE0 with 1/ε∞ of exact exchange, in one snapshot of PET-MAD's zero-point and 300 K vibrations. The sheet is cut from the 2H crystal, as r²SCAN+rVV10 relaxes that. Its edges are the free sheet's in HSE06, each moved as spin–orbit coupling moves r²SCAN's. The code is our DFT code, but for the crystal, the spin–orbit shifts and the glass's ε∞, which are VASP's.", "check_against_measurements": {"summary": "This method failed its check, against 20 barriers for holes by photoemission on MoS₂ and WS₂ of one or more layers. A change of insulator was 1.31 eV off (root mean square), where 0.5 was allowed and predicting no change gives 1.28. The values were 1.0 eV off, and the worst, one each of TiO₂ and ZnO, 2.5 eV. Three changes of channel on silica were 0.95 eV off, against 0.57. Six conduction edges by internal photoemission were from 0.4 eV too low to 1.4 eV too high. These figures are from before hydrogen was tethered to the anions in the melt. The channel's gap, which the barrier for electrons subtracts, is unchecked, as are the density, the permittivity and the bonds.", "properties": {}}, "caveats": ["The barriers rest on the dipoles of the film's faces, which the potential and the assumed amount of hydrogen set, and the standard errors leave that out. The potential feels no long-range field, and nothing keeps a film unpolarised. So a stack's barriers are for the film's middle, between faces whose own can differ by 2 eV. An insulator that is grown on a sheet may meet it quite differently, and its screening of the sheet's gap isn't included.", "A stack has a gap if r²SCAN gives it over 0.3 eV at its one k-point. The others are averaged in, and the mean is unsound if they are the majority.", "By our own rule, a cell is partly crystallised if its cations' strongest Bragg peak is over half a perfect crystal's. Glassy ones have 0.15 to 0.4 of it, and some lie between.", "The hybrid's gaps of these glasses can miss those of real films by about 2 eV either way. Silica's is 9.9 eV against a measured 8.9 (Afanas'ev and Stesmans, 2000).", "The quick quench leaves defects in some films, such as molecules of water, or silicon with under four anions."], "against_photoemission": "This very pair wasn't compared. In the check's Hf₀.₆₄Al₀.₃₆O₁.₈₂ on multilayer MoS₂, the barrier for holes is 0.34 eV below one group's measured value. In the check's HfO₂ on multilayer MoS₂, the barrier for holes is 0.19 eV above the median of 2 series of measurements (whose values span 0.2 eV). This design may miss by another amount.", "this_stack": {"electron_barrier_ev": 1.336, "hole_barrier_ev": 2.091, "r2scan_gap_at_one_k_point_ev": 2.123}, "mean_of_all_stacks": {"electron_barrier_ev": 1.162, "hole_barrier_ev": 2.266, "percent_with_a_gap": 100.0}, "partly_crystallised": false, "strongest_bragg_peak_of_the_cations": 0.294, "closest_pair_across_without_hydrogen": {"atoms": "S–O", "angstrom": 2.84}, "hydrogens_on_no_anion": 0, "oxygens_with_two_or_more_hydrogens": 1, "quench_ps": 13.8, "structure_from_learned_potential": {"lattice_angstrom": [[11.0, 0.0, 0.0], [-5.5, 9.526, 0.0], [0.0, 0.0, 25.328]], "sites_fractional": [["Mo", 0.1671, 0.6942, 0.0534], ["S", 0.8331, 0.3611, 0.9922], ["S", 0.8342, 0.364, 0.1139], ["Mo", 0.3329, 0.026, 0.0544], ["S", 0.0005, 0.6948, 0.9923], ["S", 0.001, 0.6938, 0.1152], ["Mo", 0.1678, 0.1935, 0.0545], ["S", 0.8337, 0.8597, 0.9932], ["S", 0.8345, 0.861, 0.1159], ["Mo", 0.3331, 0.5267, 0.0541], ["S", 0.0009, 0.1934, 0.9928], ["S", 0.0006, 0.1966, 0.115], ["Mo", 0.4994, 0.86, 0.0541], ["S", 0.1681, 0.5279, 0.992], ["S", 0.1669, 0.5287, 0.1148], ["Mo", 0.5002, 0.3602, 0.0548], ["S", 0.1673, 0.0267, 0.9931], ["S", 0.1667, 0.0266, 0.1161], ["Mo", 0.6671, 0.6931, 0.0547], ["S", 0.3341, 0.3601, 0.9932], ["S", 0.3333, 0.3609, 0.1159], ["Mo", 0.8337, 0.0267, 0.0543], ["S", 0.5003, 0.6932, 0.9932], ["S", 0.4994, 0.6936, 0.1156], ["Mo", 0.6669, 0.194, 0.054], ["S", 0.334, 0.8611, 0.9925], ["S", 0.3325, 0.8594, 0.1155], ["Mo", 0.8341, 0.5287, 0.0536], ["S", 0.4995, 0.1935, 0.9931], ["S", 0.5001, 0.1927, 0.1158], ["Mo", 0.0008, 0.8602, 0.0543], ["S", 0.6664, 0.5258, 0.9935], ["S", 0.6679, 0.5273, 0.116], ["Mo", 0.001, 0.3625, 0.0533], ["S", 0.6673, 0.0268, 0.9929], ["S", 0.6667, 0.027, 0.1153], ["O", 0.1956, 0.4401, 0.6297], ["O", 0.3037, 0.3552, 0.4232], ["O", 0.5815, 0.8497, 0.3346], ["O", 0.8266, 0.2388, 0.2099], ["O", 0.6532, 0.3289, 0.246], ["Hf", 0.8416, 0.2136, 0.4868], ["Nb", 0.975, 0.2679, 0.2455], ["O", 0.9945, 0.4728, 0.61], ["O", 0.6225, 0.6017, 0.8836], ["O", 0.8725, 0.5462, 0.4196], ["O", 0.1413, 0.5849, 0.3763], ["O", 0.433, 0.0782, 0.6209], ["O", 0.5535, 0.8587, 0.6901], ["Hf", 0.9192, 0.0276, 0.5742], ["O", 0.2756, 0.0949, 0.4303], ["O", 0.5095, 0.4885, 0.7249], ["O", 0.9756, 0.4267, 0.5066], ["Hf", 0.8775, 0.992, 0.43], ["Nb", 0.0512, 0.5404, 0.4405], ["Hf", 0.7104, 0.5406, 0.7057], ["O", 0.068, 0.817, 0.3849], ["O", 0.9735, 0.3856, 0.3095], ["O", 0.4965, 0.5992, 0.4018], ["O", 0.8072, 0.8292, 0.2876], ["O", 0.3331, 0.5054, 0.8342], ["Nb", 0.7748, 0.2845, 0.7322], ["O", 0.7918, 0.9554, 0.7586], ["O", 0.0242, 0.8393, 0.7378], ["O", 0.1761, 0.9021, 0.5846], ["O", 0.9898, 0.0144, 0.6467], ["O", 0.0242, 0.1915, 0.4542], ["Hf", 0.6858, 0.438, 0.4586], ["O", 0.1379, 0.4504, 0.2354], ["Hf", 0.1318, 0.432, 0.5532], ["O", 0.4386, 0.3186, 0.8154], ["O", 0.1296, 0.0979, 0.5523], ["Hf", 0.9094, 0.9109, 0.7101], ["O", 0.803, 0.0097, 0.5031], ["Hf", 0.4444, 0.0718, 0.4522], ["O", 0.9794, 0.2301, 0.5564], ["O", 0.5131, 0.5835, 0.6113], ["Hf", 0.2101, 0.0085, 0.3563], ["O", 0.7633, 0.082, 0.4109], ["O", 0.5587, 0.5306, 0.3104], ["O", 0.2759, 0.2578, 0.7137], ["O", 0.8639, 0.4855, 0.6928], ["O", 0.7121, 0.2361, 0.6518], ["O", 0.326, 0.0453, 0.7548], ["O", 0.1456, 0.7131, 0.6669], ["Nb", 0.9576, 0.7594, 0.446], ["O", 0.069, 0.702, 0.4836], ["O", 0.4851, 0.8384, 0.5892], ["Nb", 0.4107, 0.2385, 0.7499], ["O", 0.4994, 0.9832, 0.2354], ["O", 0.6627, 0.4628, 0.6294], ["O", 0.125, 0.6134, 0.7634], ["Nb", 0.4018, 0.5256, 0.4665], ["O", 0.1518, 0.8213, 0.8378], ["Hf", 0.3119, 0.6271, 0.7848], ["O", 0.285, 0.5366, 0.7159], ["O", 0.5357, 0.4888, 0.5002], ["O", 0.7335, 0.5998, 0.785], ["Nb", 0.5998, 0.9064, 0.7576], ["Hf", 0.5986, 0.0602, 0.5968], ["Nb", 0.3092, 0.118, 0.5832], ["O", 0.2869, 0.4631, 0.327], ["O", 0.1175, 0.9594, 0.2837], ["O", 0.5372, 0.7207, 0.7879], ["Hf", 0.5237, 0.5336, 0.8176], ["Hf", 0.8178, 0.2263, 0.3543], ["Nb", 0.3889, 0.792, 0.5171], ["O", 0.8365, 0.3887, 0.7959], ["O", 0.7483, 0.0084, 0.6172], ["O", 0.7433, 0.2271, 0.5564], ["Hf", 0.1911, 0.1849, 0.4779], ["O", 0.7655, 0.801, 0.5747], ["Nb", 0.9725, 0.9978, 0.29], ["Nb", 0.1859, 0.5409, 0.3052], ["O", 0.898, 0.6391, 0.5916], ["O", 0.3543, 0.2835, 0.6154], ["Nb", 0.0931, 0.7159, 0.5973], ["O", 0.0279, 0.0427, 0.3638], ["O", 0.6536, 0.233, 0.4544], ["O", 0.2643, 0.3741, 0.5202], ["O", 0.7974, 0.7925, 0.4014], ["O", 0.0116, 0.9429, 0.4712], ["O", 0.5512, 0.3757, 0.3992], ["O", 0.8817, 0.1257, 0.3066], ["O", 0.2973, 0.7326, 0.2912], ["Hf", 0.6527, 0.7218, 0.3435], ["O", 0.9261, 0.3481, 0.417], ["O", 0.5073, 0.0049, 0.5214], ["Hf", 0.6199, 0.7919, 0.6264], ["O", 0.3271, 0.2178, 0.3267], ["Hf", 0.4663, 0.9244, 0.309], ["O", 0.9524, 0.3107, 0.7156], ["O", 0.6322, 0.1583, 0.3203], ["Nb", 0.7924, 0.3964, 0.6045], ["O", 0.6056, 0.3192, 0.7276], ["O", 0.3879, 0.9967, 0.3666], ["Hf", 0.0896, 0.5034, 0.6875], ["Hf", 0.3592, 0.4322, 0.6639], ["Hf", 0.6863, 0.5918, 0.5622], ["O", 0.2212, 0.668, 0.5616], ["O", 0.7157, 0.4247, 0.5388], ["O", 0.391, 0.8392, 0.7774], ["O", 0.7464, 0.7375, 0.6814], ["O", 0.5019, 0.7211, 0.4974], ["O", 0.0259, 0.1264, 0.231], ["O", 0.7892, 0.6522, 0.4894], ["Hf", 0.1924, 0.834, 0.7632], ["O", 0.6536, 0.1038, 0.7609], ["O", 0.3878, 0.1675, 0.5162], ["Nb", 0.4205, 0.3931, 0.355], ["O", 0.238, 0.5673, 0.4762], ["O", 0.3463, 0.8589, 0.4562], ["H", 0.6232, 0.2183, 0.2925], ["H", 0.7107, 0.3083, 0.2223], ["H", 0.5771, 0.3237, 0.2256], ["H", 0.5856, 0.0581, 0.2212], ["H", 0.1901, 0.8935, 0.8641], ["H", 0.8103, 0.629, 0.8092], ["H", 0.9307, 0.4693, 0.7978], ["H", 0.5904, 0.6277, 0.9146]]}, "structure_after_r2scan": {"lattice_angstrom": [[11.0, 0.0, 0.0], [-5.5, 9.526, 0.0], [0.0, 0.0, 25.328]], "sites_fractional": [["Mo", 0.1788, 0.7432, 0.0589], ["S", 0.8458, 0.4101, 0.9978], ["S", 0.8456, 0.4109, 0.1208], ["Mo", 0.3454, 0.0759, 0.0593], ["S", 0.0116, 0.7436, 0.9977], ["S", 0.013, 0.7432, 0.1213], ["Mo", 0.1797, 0.2431, 0.0599], ["S", 0.845, 0.9094, 0.9984], ["S", 0.8452, 0.9095, 0.1218], ["Mo", 0.3453, 0.5759, 0.0596], ["S", 0.0124, 0.2428, 0.9983], ["S", 0.0135, 0.2445, 0.121], ["Mo", 0.5111, 0.9087, 0.0588], ["S", 0.179, 0.576, 0.9976], ["S", 0.1792, 0.5779, 0.1208], ["Mo", 0.5118, 0.4091, 0.0602], ["S", 0.1785, 0.0762, 0.998], ["S", 0.1797, 0.0759, 0.1214], ["Mo", 0.6785, 0.7432, 0.0602], ["S", 0.346, 0.4092, 0.9981], ["S", 0.3455, 0.4099, 0.1218], ["Mo", 0.8452, 0.0761, 0.0599], ["S", 0.5122, 0.7417, 0.9977], ["S", 0.5111, 0.7433, 0.1214], ["Mo", 0.679, 0.243, 0.0594], ["S", 0.345, 0.9098, 0.9971], ["S", 0.345, 0.9088, 0.1207], ["Mo", 0.846, 0.5768, 0.0596], ["S", 0.5122, 0.2436, 0.998], ["S", 0.5121, 0.2418, 0.1215], ["Mo", 0.0121, 0.9099, 0.0599], ["S", 0.6784, 0.576, 0.9993], ["S", 0.6792, 0.5763, 0.1219], ["Mo", 0.0124, 0.4105, 0.0595], ["S", 0.6794, 0.0764, 0.9976], ["S", 0.676, 0.074, 0.1202], ["O", 0.1864, 0.4217, 0.627], ["O", 0.2946, 0.3333, 0.4213], ["O", 0.5757, 0.8271, 0.3366], ["O", 0.8253, 0.2304, 0.2105], ["O", 0.6643, 0.3303, 0.253], ["Hf", 0.8312, 0.195, 0.4846], ["Nb", 0.9759, 0.2519, 0.242], ["O", 0.988, 0.4567, 0.6051], ["O", 0.6192, 0.5984, 0.8798], ["O", 0.8621, 0.5264, 0.4193], ["O", 0.1319, 0.5668, 0.3736], ["O", 0.4295, 0.0649, 0.6191], ["O", 0.5578, 0.8691, 0.687], ["Hf", 0.914, 0.0069, 0.5704], ["O", 0.2619, 0.0686, 0.4298], ["O", 0.5056, 0.4737, 0.7221], ["O", 0.9678, 0.4068, 0.5039], ["Hf", 0.867, 0.9715, 0.4282], ["Nb", 0.0437, 0.5216, 0.438], ["Hf", 0.7086, 0.5294, 0.7035], ["O", 0.0618, 0.7933, 0.3867], ["O", 0.9747, 0.3683, 0.3067], ["O", 0.4942, 0.5758, 0.4006], ["O", 0.7996, 0.8082, 0.2862], ["O", 0.3307, 0.5003, 0.8286], ["Nb", 0.7783, 0.2793, 0.7308], ["O", 0.7913, 0.9472, 0.7557], ["O", 0.029, 0.8346, 0.7376], ["O", 0.18, 0.8865, 0.5746], ["O", 0.9846, 0.993, 0.6432], ["O", 0.0158, 0.17, 0.4512], ["Hf", 0.6757, 0.4176, 0.4583], ["O", 0.1407, 0.4351, 0.2333], ["Hf", 0.123, 0.4102, 0.5504], ["O", 0.4371, 0.3141, 0.8138], ["O", 0.1276, 0.0822, 0.5508], ["Hf", 0.9103, 0.9006, 0.7089], ["O", 0.7916, 0.9912, 0.5008], ["Hf", 0.4384, 0.0563, 0.4504], ["O", 0.9745, 0.2093, 0.5531], ["O", 0.5077, 0.5721, 0.6109], ["Hf", 0.2006, 0.9836, 0.3555], ["O", 0.7581, 0.065, 0.4078], ["O", 0.5557, 0.5044, 0.31], ["O", 0.271, 0.2481, 0.7123], ["O", 0.8618, 0.4763, 0.6876], ["O", 0.7094, 0.2234, 0.6518], ["O", 0.3275, 0.0425, 0.7552], ["O", 0.1382, 0.6992, 0.6561], ["Nb", 0.9473, 0.7391, 0.4466], ["O", 0.0556, 0.6794, 0.4865], ["O", 0.4842, 0.8244, 0.5883], ["Nb", 0.4115, 0.2355, 0.7484], ["O", 0.5127, 0.9588, 0.2354], ["O", 0.6557, 0.4492, 0.6284], ["O", 0.1287, 0.6157, 0.7579], ["Nb", 0.3911, 0.5052, 0.4642], ["O", 0.151, 0.8176, 0.841], ["Hf", 0.3142, 0.624, 0.7793], ["O", 0.2896, 0.5389, 0.7093], ["O", 0.5252, 0.469, 0.4992], ["O", 0.7318, 0.5934, 0.7822], ["Nb", 0.6019, 0.9047, 0.7556], ["Hf", 0.5963, 0.0462, 0.597], ["Nb", 0.3081, 0.105, 0.58], ["O", 0.2848, 0.4475, 0.3264], ["O", 0.1084, 0.9341, 0.283], ["O", 0.5364, 0.7119, 0.7804], ["Hf", 0.5214, 0.5285, 0.8146], ["Hf", 0.8179, 0.2103, 0.3512], ["Nb", 0.3893, 0.7812, 0.517], ["O", 0.8449, 0.3965, 0.7916], ["O", 0.7484, 0.9946, 0.6143], ["O", 0.7412, 0.2122, 0.5565], ["Hf", 0.1828, 0.166, 0.4757], ["O", 0.7575, 0.7834, 0.573], ["Nb", 0.9657, 0.9765, 0.2879], ["Nb", 0.184, 0.5243, 0.303], ["O", 0.8884, 0.6207, 0.5877], ["O", 0.3508, 0.27, 0.6129], ["Nb", 0.0856, 0.6991, 0.5867], ["O", 0.0192, 0.0182, 0.3624], ["O", 0.6513, 0.2155, 0.4546], ["O", 0.258, 0.3553, 0.5181], ["O", 0.7907, 0.7708, 0.3999], ["O", 0.995, 0.9198, 0.4731], ["O", 0.5342, 0.3399, 0.4004], ["O", 0.8834, 0.1097, 0.3044], ["O", 0.2949, 0.7173, 0.2909], ["Hf", 0.6475, 0.6981, 0.342], ["O", 0.9217, 0.3306, 0.4142], ["O", 0.5058, 0.9921, 0.5207], ["Hf", 0.6198, 0.7804, 0.6269], ["O", 0.315, 0.194, 0.326], ["Hf", 0.4664, 0.9058, 0.3088], ["O", 0.9559, 0.3085, 0.7131], ["O", 0.628, 0.1383, 0.32], ["Nb", 0.7867, 0.3828, 0.6029], ["O", 0.6078, 0.3118, 0.7272], ["O", 0.3826, 0.9781, 0.3657], ["Hf", 0.0901, 0.5005, 0.682], ["Hf", 0.3521, 0.4179, 0.6612], ["Hf", 0.6735, 0.573, 0.5608], ["O", 0.2205, 0.6478, 0.5573], ["O", 0.7033, 0.4039, 0.5381], ["O", 0.3936, 0.837, 0.7774], ["O", 0.7449, 0.7277, 0.6808], ["O", 0.4921, 0.7006, 0.4954], ["O", 0.0176, 0.1028, 0.2281], ["O", 0.7765, 0.6317, 0.4883], ["Hf", 0.1956, 0.8342, 0.7675], ["O", 0.6614, 0.1022, 0.7626], ["O", 0.3877, 0.1568, 0.5132], ["Nb", 0.4135, 0.3692, 0.3541], ["O", 0.2256, 0.5399, 0.4705], ["O", 0.3378, 0.8438, 0.4569], ["H", 0.6183, 0.202, 0.2942], ["H", 0.7154, 0.3106, 0.226], ["H", 0.6082, 0.3636, 0.236], ["H", 0.5957, 0.0347, 0.2196], ["H", 0.1667, 0.8709, 0.8726], ["H", 0.8025, 0.6099, 0.8081], ["H", 0.9408, 0.4748, 0.7921], ["H", 0.6046, 0.6067, 0.9166]]}, "definitions": "The barrier for holes is the channel's valence edge less the insulator's, and that for electrons is the insulator's conduction edge less the channel's. By our own rule, the glass's valence edge passes over one filled level for every 20 anions, which in oxides usually puts it 0.2 to 0.7 eV under the highest, and with nitrogen can put it further. Its conduction edge passes over up to as many empty levels that are spread over fewer than ten atoms.", "run_times": ["r²SCAN and HSE06 on the channel in our DFT code, 2 runs (3 to 12 atoms): 8 to 30 s each on 16 vCPUs (AMD EPYC, Intel Xeon).", "melt, quench and vibrations of the glass with PET-MAD, 6 runs (96 atoms): 1,964 to 2,461 s each on 4 vCPUs (AMD EPYC).", "r²SCAN relaxation of the glass in our DFT code, 6 runs (96 atoms): 124 to 821 s each on 16 vCPUs (AMD EPYC).", "levels of the glass in our DFT code, once with HSE06 and twice with dielectric-dependent PBE0, 6 runs (96 atoms): 454 to 756 s each on 16 vCPUs (AMD EPYC, Intel Xeon).", "melt and quench of the film with PET-MAD, 16 runs (124 atoms): 992 to 2,353 s each on 4 vCPUs (AMD EPYC, Intel Xeon).", "relaxation of the sheet on the film with PET-MAD and D3, 16 runs (160 atoms): 532 to 794 s each on 4 vCPUs (AMD EPYC).", "r²SCAN+rVV10 relaxation of the stack in our DFT code, 16 runs (160 atoms): 77 to 261 s each on 16 vCPUs (AMD EPYC, Intel Xeon)."]}